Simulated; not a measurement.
{"formula": "Na2PbNpS4", "space_group": "P2/m", "property": "magnetic ground state among collinear orders", "method": {"name": "r²SCAN", "program": "dft", "known_error": "On compounds of Ce, Yb and the actinides in our tests, it told rightly whether a magnet has a net moment or is an antiferromagnet in 29 of 41, and gave moments to 30 of 43 that have no magnetic order."}, "notes": ["The moments are spins alone, and a site's is that within a sphere whose radius is about 0.4 of its atom's shortest bond.", "A label such as S1 counts that element's sites, in the structure's order.", "The values with spin–orbit coupling rest on a further run, with no atom moved and the spins started along c. All the others leave it out. A small change in an actinide's spin doesn't show that the coupling matters little.", "A partly filled 5f shell has several states in r²SCAN, and a calculation can end in one that is up to 0.1 eV per atom above the lowest, with another gap and another ranking of the magnetic orders.", "The moments on neptunium are the spins alone, without the orbital moment, which opposes the spin and is usually as large or larger. The real moments on neptunium, and their order, may be quite different, or they may vanish.", "r²SCAN puts the filled 5f levels of neptunium too high and the empty ones too low, so the real gap may be much wider than r²SCAN's."], "caution": "Some of these results are doubtful; see the notes after them.", "structure": {"cell": {"a": 6.979, "b": 4.083, "c": 7.219, "beta": 109.43}, "sites": [["Na", "1a", 0, 0, 0], ["Na", "1f", 0, 0.5, 0.5], ["Pb", "1e", 0.5, 0.5, 0], ["Np", "1g", 0.5, 0, 0.5], ["S", "2m", 0.2662, 0, 0.7258], ["S", "2n", 0.2698, 0.5, 0.2739]], "relaxed_in": "r²SCAN", "starting_structure": "a calculated one from the Alexandria database"}, "values": {"magnetic_order": "antiferromagnetic", "kind_of_order_is_decided_in_this_method": false, "net_moment_μB_per_formula_unit": 0.0, "site_moments_μB": {"Np": [2.96, -2.96], "S1": [0.05, -0.05], "S2": [0.05, -0.05]}, "with_spin_orbit": {"sizes_of_spin_moments_μB": {"Np": 2.8}}, "without_it_on_the_same_k_points": {"sizes_of_spin_moments_μB": {"Np": 2.96}}, "list_of_orders": [{"order": "the ground state's order (spins opposed in none of the Np–Np pairs at 4.08 Å, all at 6.98 Å and all at 7.22 Å)", "energy_meV_per_magnetic_atom": -1.4}, {"order": "spins opposed in none of the Np–Np pairs at 4.08 Å, none at 6.98 Å and all at 7.22 Å", "energy_meV_per_magnetic_atom": -1.1}, {"order": "spins opposed in none of the Np–Np pairs at 4.08 Å, all at 6.98 Å and none at 7.22 Å", "energy_meV_per_magnetic_atom": -0.5}, {"order": "parallel spins", "energy_meV_per_magnetic_atom": 0}, {"order": "spins opposed in all of the Np–Np pairs at 4.08 Å, half at 6.98 Å and all at 7.22 Å", "energy_meV_per_magnetic_atom": 5.4}]}, "ground_state": {"method": "r²SCAN", "program": "dft", "energy_above_hull_meV_per_atom": 20}, "notes_on_the_results": {"notes": ["By their coarse meshes of k-points, the list's energies can be several meV off.", "The magnetic order is undecided, since the lowest states are too close to rank with confidence. One of them has a net moment of 3.0 μB per formula unit, and the values are for another. Spins are parallel out to 4.08 Å, and opposed in all of the Np–Np pairs at 6.98 Å and in all at 7.22 Å. The spins form alternating (1 0 −1) layers, 5.8 Å apart.", "This is the lowest state found from ten collinear starts. The list's distances and energies, per Np, are from rougher runs with fewer k-points, on the structure relaxed from parallel spins. With the full k-points, and relaxed only where that promised a gain, this state lies 0.9 meV per Np below parallel spins. Relaxing this order promised next to no gain, so its structure is the one to which the parallel start relaxed. The gap depends on the order: in r²SCAN and on the same k-points, another state, with a net moment of 3.0 μB per formula unit, has a gap that is 0.13 eV narrower. In the rougher runs, an opposed order at −1.4 meV per Np has a gap in r²SCAN that is 0.18 eV wider than parallel spins'. The list leaves out further states, from +5.7 up."]}}